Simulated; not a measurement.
{"formula": "NaPdPaTe3", "space_group": "Cmcm", "property": "effective masses", "method": {"name": "r²SCAN+rVV10 without spin–orbit coupling or phonons, as the bare bands' conductivity masses, averaged over each edge's carriers at 300 K", "program": "The DFT code and BoltzTraP2 26.3.1"}, "notes": ["A carrier's mass is the harmonic mean over directions.", "The distance to the next band is the least at one k-point, among the states within 0.1 eV of the edge.", "Values are capped at 50 mₑ. A heavier mass is only rough, and the interpolation's noise can make it far too light.", "In reality an actinide's 5f bands are much changed by spin–orbit coupling and by correlation, which are left out, so the figures for any edge that is made of them are only a rough guide.", "Coordinates of k are in the reciprocal axes of the conventional cell.", "The remaining notes are on the crystal's structure and ground state.", "Few compounds of Pa have been made, so a missing competing phase is likelier than usual.", "The ground state's two gaps alone don't show whether spin–orbit coupling has inverted the bands.", "Without spin–orbit coupling, a narrow gap in r²SCAN+rVV10 of a compound of Sb, Te, Hg or Tl can be too wide as well as too narrow.", "With spin–orbit coupling a gap in r²SCAN+rVV10 is usually too narrow, unless the bands are inverted, so it needn't be nearer the real one than the gap without."], "caution": "Some of these results are doubtful; see the notes after them.", "structure": {"cell": {"a": 4.224, "b": 14.729, "c": 10.926}, "sites": [["Na", "4c", 0, 0.2345, 0.25], ["Pd", "4c", 0, 0.5252, 0.25], ["Pa", "4a", 0, 0, 0], ["Te", "4c", 0, 0.911, 0.25], ["Te", "8f", 0, 0.359, 0.5607]], "relaxed_in": "r²SCAN+rVV10", "starting_structure": "a calculated one from the Alexandria database"}, "values": {"electron_mass_mₑ": 17, "electron_masses_by_direction_mₑ": {"along a": 6.3, "along b": "over 50", "along c": "over 50"}, "electron_density_of_states_mass_mₑ": 22, "effective_density_of_conduction_states_at_300_K_per_cm3": 2.6e+21, "conduction_bottom_at": "near k = (0.43, 0.94, 0.04)", "distance_to_the_next_conduction_band_eV": 0.0, "hole_mass_mₑ": 1.2, "hole_masses_by_direction_mₑ": {"along a": 0.48, "along c": 2.5, "along b": "over 50"}, "hole_density_of_states_mass_mₑ": 3.2, "effective_density_of_valence_states_at_300_K_per_cm3": 1.4e+20, "valence_top_at": "zone-boundary point k = (0, 1, 0)", "distance_to_the_next_valence_band_eV": 0.07}, "ground_state": {"method": "r²SCAN+rVV10", "program": "dft", "energy_above_hull_meV_per_atom": 0, "magnetic_order": "none"}, "notes_on_the_results": {"notes": ["Electrons, whose edge lies at a point near k = (0.43, 0.94, 0.04): 6.28 mₑ along a, 110 along b and 220 along c, with a harmonic mean of 17.3. Their density-of-states mass, with all bands and valleys, is 22.1 mₑ. At the edge's own wavevector, the next band lies 0.02 eV higher. Among the states within 0.1 eV of the edge, that vertical distance falls to zero.", "Holes, whose edge lies at the zone-boundary point k = (0, 1, 0): 0.48 mₑ along a, 2.55 along c and 260 along b, with a harmonic mean of 1.20. Their density-of-states mass, with all bands and valleys, is 3.15 mₑ. At the edge's own wavevector, the next band lies 0.31 eV lower. Among the states within 0.1 eV of the edge, that vertical distance falls to about 0.07 eV.", "HSE06 puts the conduction bottom near k = (0.33, 1, 0), so the electrons' masses may differ from these.", "The gap of these bands, 0.40 eV, is well under HSE06's with spin–orbit coupling, 0.83, so their edges may be other states than the real ones, or have other shapes."], "on_the_method": {"known_error": "We have no test on bands as narrow as its electrons', whose masses depend strongly on the functional, and whose real carriers often hop as small polarons."}}, "run_times": {"this_property": ["r²SCAN+rVV10 single point with band energies, 6 runs (12 atoms, 80 k-points): from 8 s (bands at 78 k-points) to 51 s (bands at 320 k-points) on 16 vCPUs, summing to 2.4 min.", "r²SCAN+rVV10 single point with band energies (12 atoms, 80 k-points, bands at 1 k-point): 9 s on 4 vCPUs (AMD EPYC).", "BoltzTraP2, band interpolation and Boltzmann transport (12 atoms, 14 bands, 559 irreducible k-points): 13 s on 4 vCPUs (AMD EPYC).", "Together these used 39 vCPU-minutes."]}}